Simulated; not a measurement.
{"property": "core-level binding energies and their shifts (XPS)", "surface": "bare Co(0001)", "species": "What this step leaves on the surface.", "step": "Dissociative adsorption, on bare Co(0001): MoO₂Cl₂ dissociates at its bond to O", "equation": "MoO₂Cl₂ → MoOCl₂* + O*", "notation": "A star marks what is bound to the surface.", "molecules": ["MoO₂Cl₂, dichlorodioxomolybdenum"], "structure_from": "r²SCAN+rVV10 in our DFT code relaxed it, after a search with a learned potential. In that functional the step's energy is -2.31 eV, where a negative one is downhill. That doesn't show that the step occurs, and the product may have lower forms.", "series": ["Core levels after a step on several surfaces: MoO₂Cl₂ dissociates at its bond to O, changing the surface", "Core levels after a step on bare Co(0001): MoO₂Cl₂ dissociates at its bond to L, changing which ligand L reacts"], "slab": "The slab was cut from the bulk crystal, with 4 atomic layers. The lowest 2 are held at the bulk's places. Here its cell has 64 Co, Mo, 2 O and 2 Cl in all, on 0.84 nm², which makes 1.19 of the added species per nm².", "definition": "A binding energy is the energy that takes one electron out of that atom's core shell, with the other electrons relaxed and the nuclei held, as in the main line of an X-ray photoelectron spectrum (XPS). It counts from the Fermi level. For a shift from a gas, the clean face's work function is added. A shift is this line less the other, so that a positive one is a higher binding energy. Its initial-state part is the change in the depth of the shell's Kohn–Sham level without a hole, and its final-state part is the rest, which is negative where the hole is better screened. Satellites, multiplets and vibrations are left out.", "method": "Plane-wave PAW DFT in VASP 6.6.1, in r²SCAN, RPBE and PBEsol, all on that one structure, with a cutoff of 450 eV, real-space projectors, Gaussian smearing of 0.15 eV, a shifted 3×3 mesh, and the Coulomb kernel cut off across the vacuum. The PAW files are Co, Mo_sv, O and Cl_GW. Each energy is the difference of two self-consistent total energies, with and without the hole (ΔSCF). The hole is spherical and has no spin, and the rest of the core is frozen. The runs are spin-polarised, with a free moment. The electron goes to the Fermi level. Our own classical correction, for a charge and its mirror image with the calculated dipole, takes out the repulsion of the hole's periodic images. Charges are Bader's, from critic2, and count the hole's own. They're only a rough guide to a shift, since a hole makes its atom's basin swell, and the border between two atoms of one element moves easily. So a species' gain of Bader electrons overstates what the hole draws from the slab, most of all where its atom is bonded to the surface. A bond here is a distance within about 0.4 Å of the sum of two covalent radii.", "scale": "The calculation gives only differences, so each functional is made to match one measured line of each element, which no shift depends on: Mo 3d5/2 at 227.9 eV from the Fermi level in molybdenum (as given by the X-Ray Data Booklet); Cl 2p3/2 at 207.39 eV in HCl gas (as given by Beach, 1985); O 1s at 539.9 eV in H2O gas (as given by Ozaki et al., 2016); Co 2p3/2 at 778.06 eV from the Fermi level in CoTe₂ (as given by Shelke et al., 2025).", "known_errors": "Our lab check was on faces of metals, clean and with atoms or small molecules. r²SCAN missed 19 measured shifts of the substrate's own top atoms by 0.07 eV on average, or 20% of their mean size (RPBE by 0.06 eV and PBEsol by 0.06 eV), and by 0.1 at most, and had the right sign in 15 of the 15 of 0.2 eV or more. It missed 34 binding energies by 0.20 eV on average, or 0.05% (RPBE by 0.26 eV and PBEsol by 0.27 eV), and by 0.7 at most. In a change of those from one species or surface to another it missed by 0.29 eV, or 23% of the changes' mean size. That met our own marks. It had no case like this one, with such a species on this sort of substrate, so these values' errors may be larger. A transition metal's own line in a compound is less sure: r²SCAN missed 6 measured shifts of Ti, Cr, Fe and Co between gases by 0.45 eV on average, or 18% (HSE06 by 0.30 eV). The scale of Mo and Co is set in a metallic crystal, and carries over to other materials less well. On such scales r²SCAN's binding energies of gases were off from measurements by -0.1 to +0.1 eV for Sn, -1.2 to -0.3 eV for Ti, -1.1 to -0.3 eV for Cr, +0.3 to +0.4 eV for Fe and +0.2 to +0.9 eV for Co (at most 0.3%), and no other element was tested. A distance between such a line and another element's has that error too, and shifts between like compounds should be surer. On the molecules by which we chose the PAW files, r²SCAN's shifts differed on average from those of all-electron PySCF, whose whole core relaxes, by 0.17 eV for Mo (3%; 4 molecules; 0.04 eV in the final-state part alone), 0.09 eV for Cl (3%; 7 molecules; 0.03 eV in the final-state part alone), 0.03 eV for O (2%; 8 molecules; 0.05 eV in the final-state part alone) and 0.04 eV for Co (5%; 2 molecules; 0.17 eV in the final-state part alone). In tests on Al, Cu or Ru, a line moved by 0.02 eV on average and 0.07 at most with the holes twice as far apart, at the same coverage (6 holes, in PBEsol); by 0.01 eV on average and 0.02 at most with a finer k-mesh (6 holes, in PBEsol); by 0.04 eV on average and 0.14 at most with a cutoff of 600 eV and exact projectors (6 holes, in r²SCAN). At the top of a tall species the holes' distance moved one by 0.11 eV. No thicker slab of a metal was tested. No shift of a surface species from a free molecule was checked against measurements, and such a one also has the error of the face's vacuum level. The lines are for this coverage, and include the field of the species in the other cells. In three PBEsol tests outside metals, a quarter of the coverage moved a line by 0.14 to 0.37 eV, or 14 to 27% of the species' change to the vacuum level. A line also depends on its structure: bonds 0.02 Å shorter moved one molecule's Hf 4f by 0.22 eV.", "doubts_on_the_structure": ["Each line's atom is described by its bonds in the structure that was used."], "substrate": {"about": "Its own lines are of a hole in a supercell of 36 atoms of the bulk crystal, at the slab's calculated lattice. The scales' crystals have lattices of their own, so even a pure metal's line can differ a little from the one that sets its scale.", "binding_energy_eV": {"Co 2p3/2": {"r²SCAN": 778.42, "RPBE": 778.29, "PBEsol": 778.35}}, "clean_face's_work_function_eV": {"r²SCAN": 5.01, "RPBE": 4.78, "PBEsol": 5.1}, "work_function_with_the_species_in_r²SCAN_eV": 5.2}, "lines": [{"line": "Mo 3d5/2", "atom": "Mo1", "which_is": "Mo in Cl2MoO, bonded to O and 2 Cl, and to 2 Co of the surface", "atoms_like_it_with_itself": 1, "bond_lengths_ang": {"O": [1.8], "Cl": [2.27, 2.35], "surface Co": [2.21, 2.73]}, "height_over_the_clean_face's_outermost_heavy_atom_ang": 2.0, "doubt": "The atom has a moment, so its measured line is split by the hole's spin, and this is only about the mean of those parts.", "binding_energy_eV": {"r²SCAN": 228.88, "RPBE": 228.85, "PBEsol": 228.88}, "shifts": [{"from": "free MoO2Cl2's Mo bonded to 2 O and 2 Cl", "eV": {"r²SCAN": -5.72, "RPBE": -5.52, "PBEsol": -5.16}, "initial-state_part_in_r²SCAN_eV": -1.49, "final-state_part_in_r²SCAN_eV": -4.23}], "in_r²SCAN": {"bader_charge_without_and_with_the_hole_e": [1.5, 1.08], "species'_gain_of_bader_electrons_with_the_hole": 1.25, "moment_without_and_with_the_hole_muB": [-0.5, -0.75], "correction_for_the_hole's_images_already_included_eV": 0.0}}, {"line": "Cl 2p3/2", "atom": "Cl2", "which_is": "Cl in Cl2MoO, bonded to Mo, and to Co of the surface", "atoms_like_it_with_itself": 1, "bond_lengths_ang": {"Mo": [2.35], "surface Co": [2.37]}, "height_over_the_clean_face's_outermost_heavy_atom_ang": 2.6, "binding_energy_eV": {"r²SCAN": 198.72, "RPBE": 198.78, "PBEsol": 198.8}, "shifts": [{"from": "free MoO2Cl2's Cl bonded to Mo", "eV": {"r²SCAN": -2.81, "RPBE": -2.87, "PBEsol": -2.66}, "initial-state_part_in_r²SCAN_eV": 0.03, "final-state_part_in_r²SCAN_eV": -2.84}], "in_r²SCAN": {"bader_charge_without_and_with_the_hole_e": [-0.52, -0.02], "species'_gain_of_bader_electrons_with_the_hole": 0.74, "correction_for_the_hole's_images_already_included_eV": -0.01}}, {"line": "O 1s", "atom": "O3", "which_is": "O, bonded to 3 Co of the surface", "atoms_like_it_with_itself": 1, "bond_lengths_ang": {"surface Co": [1.85, 1.85, 1.87]}, "height_over_the_clean_face's_outermost_heavy_atom_ang": 1.2, "binding_energy_eV": {"r²SCAN": 529.19, "RPBE": 529.48, "PBEsol": 529.72}, "shifts": [{"from": "free MoO2Cl2's O bonded to Mo", "eV": {"r²SCAN": -4.19, "RPBE": -3.99, "PBEsol": -3.64}, "initial-state_part_in_r²SCAN_eV": -0.94, "final-state_part_in_r²SCAN_eV": -3.25}], "in_r²SCAN": {"bader_charge_without_and_with_the_hole_e": [-0.96, -0.71], "species'_gain_of_bader_electrons_with_the_hole": 0.78, "moment_without_and_with_the_hole_muB": [0.22, 0.1], "correction_for_the_hole's_images_already_included_eV": 0.0}}, {"line": "O 1s", "atom": "O4", "which_is": "O in Cl2MoO, bonded to Mo, and to 2 Co of the surface", "atoms_like_it_with_itself": 1, "bond_lengths_ang": {"Mo": [1.8], "surface Co": [2.02, 2.07]}, "height_over_the_clean_face's_outermost_heavy_atom_ang": 1.7, "binding_energy_eV": {"r²SCAN": 530.55, "RPBE": 530.67, "PBEsol": 530.89}, "shifts": [{"from": "free MoO2Cl2's O bonded to Mo", "eV": {"r²SCAN": -2.83, "RPBE": -2.79, "PBEsol": -2.47}, "initial-state_part_in_r²SCAN_eV": 0.28, "final-state_part_in_r²SCAN_eV": -3.11}], "in_r²SCAN": {"bader_charge_without_and_with_the_hole_e": [-0.97, -0.7], "species'_gain_of_bader_electrons_with_the_hole": 0.85, "correction_for_the_hole's_images_already_included_eV": 0.0}}, {"line": "Cl 2p3/2", "atom": "Cl5", "which_is": "Cl in Cl2MoO, bonded to Mo", "atoms_like_it_with_itself": 1, "bond_lengths_ang": {"Mo": [2.27]}, "height_over_the_clean_face's_outermost_heavy_atom_ang": 3.5, "binding_energy_eV": {"r²SCAN": 198.18, "RPBE": 198.25, "PBEsol": 198.27}, "shifts": [{"from": "free MoO2Cl2's Cl bonded to Mo", "eV": {"r²SCAN": -3.35, "RPBE": -3.39, "PBEsol": -3.2}, "initial-state_part_in_r²SCAN_eV": -0.74, "final-state_part_in_r²SCAN_eV": -2.61}], "in_r²SCAN": {"bader_charge_without_and_with_the_hole_e": [-0.51, 0.02], "species'_gain_of_bader_electrons_with_the_hole": 0.81, "correction_for_the_hole's_images_already_included_eV": -0.07}}, {"line": "Co 2p3/2", "atom": "Co6", "which_is": "surface Co bonded to 9 Co, and to Cl and Mo of the species", "atoms_like_it_with_itself": 1, "bond_lengths_ang": {"Co": "2.46 to 2.55", "species Cl": [2.37], "species Mo": [2.73]}, "height_over_the_clean_face's_outermost_heavy_atom_ang": 0.2, "doubt": "The atom has a moment, so its measured line is split by the hole's spin, and this is only about the mean of those parts.", "binding_energy_eV": {"r²SCAN": 778.32, "RPBE": 778.16, "PBEsol": 778.21}, "shifts": [{"from": "the substrate's own line", "eV": {"r²SCAN": -0.1, "RPBE": -0.14, "PBEsol": -0.14}, "initial-state_part_in_r²SCAN_eV": -0.14, "final-state_part_in_r²SCAN_eV": 0.04}], "in_r²SCAN": {"bader_charge_without_and_with_the_hole_e": [0.1, -0.01], "moment_without_and_with_the_hole_muB": [1.76, 0.44], "correction_for_the_hole's_images_already_included_eV": 0.0}}, {"line": "Co 2p3/2", "atom": "Co7", "which_is": "surface Co bonded to 9 Co, and to O of the species", "atoms_like_it_with_itself": 5, "bond_lengths_ang": {"Co": "2.41 to 2.56", "species O": [1.85]}, "height_over_the_clean_face's_outermost_heavy_atom_ang": 0.1, "doubt": "The atom has a moment, so its measured line is split by the hole's spin, and this is only about the mean of those parts.", "binding_energy_eV": {"r²SCAN": 778.48, "RPBE": 778.32, "PBEsol": 778.37}, "shifts": [{"from": "the substrate's own line", "eV": {"r²SCAN": 0.07, "RPBE": 0.03, "PBEsol": 0.02}, "initial-state_part_in_r²SCAN_eV": 0.04, "final-state_part_in_r²SCAN_eV": 0.03}], "in_r²SCAN": {"bader_charge_without_and_with_the_hole_e": [0.26, 0.1], "moment_without_and_with_the_hole_muB": [1.88, 0.56], "range_of_the_like_atoms'_initial-state_shifts_from_this_one_eV": [-0.16, 0.06], "correction_for_the_hole's_images_already_included_eV": 0.0}}, {"line": "Co 2p3/2", "atom": "Co8", "which_is": "surface Co bonded to 9 Co, and to Mo of the species", "atoms_like_it_with_itself": 1, "bond_lengths_ang": {"Co": "2.32 to 2.65", "species Mo": [2.21]}, "height_over_the_clean_face's_outermost_heavy_atom_ang": -0.1, "doubt": "The atom has a moment, so its measured line is split by the hole's spin, and this is only about the mean of those parts.", "binding_energy_eV": {"r²SCAN": 778.7, "RPBE": 778.63, "PBEsol": 778.67}, "shifts": [{"from": "the substrate's own line", "eV": {"r²SCAN": 0.29, "RPBE": 0.33, "PBEsol": 0.32}, "initial-state_part_in_r²SCAN_eV": 0.13, "final-state_part_in_r²SCAN_eV": 0.16}], "in_r²SCAN": {"bader_charge_without_and_with_the_hole_e": [-0.27, -0.32], "moment_without_and_with_the_hole_muB": [1.32, 0.24], "correction_for_the_hole's_images_already_included_eV": 0.0}}], "agreement_of_the_functionals": {"shifts_whose_sign_they_agree_on": 6, "shifts_whose_sign_they_disagree_on": 0, "other_shifts_within_0.1_eV_of_zero_in_one_or_more": 2, "their_mean_span": "0.25 eV, or 10% of the shifts' mean size"}, "clean_face's_top_atoms'_binding_energies_in_r²SCAN_eV": ["Co bonded to 9 Co, 0.0 Å deep: 778.28", "Co bonded to 12 Co, 1.9 Å deep: 778.47"], "structure": {"about": "In Å, with z along the outward normal. The atoms with lines are numbered, and the rest of the species and the slab's nearest atoms follow.", "cell_ang": [[9.853, 0.0, 0.0], [-4.927, 8.533, 0.0], [0.0, 0.0, 20.0]], "atoms": ["Mo1 0.00 0.00 0.00", "Cl2 0.52 -2.21 0.60", "O3 -3.12 2.95 -0.77", "O4 1.34 1.19 -0.23", "Cl5 -1.65 0.46 1.50", "Co6 0.56 -2.01 -1.76", "Co7 -4.38 2.21 -1.90", "Co8 -0.77 0.04 -2.07", "Co -3.09 4.41 -1.90", "Co -1.82 2.19 -1.88", "Co 0.59 2.22 -1.80", "Co 1.87 0.11 -1.91", "Co -0.63 -1.37 -3.91", "Co -1.92 0.83 -3.95", "Co 0.58 0.82 -3.87", "Co -3.15 0.06 -1.99", "Co -1.92 -2.06 -1.99", "Co -6.80 2.24 -2.01", "Co -4.36 0.82 -3.90", "Co -5.58 2.94 -3.90", "Co -5.58 0.08 -2.01", "Co -3.12 2.95 -3.88", "Co 3.04 -2.03 -2.01", "Co -0.70 -4.15 -1.99", "Co 1.78 -1.32 -3.87", "Co 0.59 -3.45 -3.85", "Co 4.31 -4.17 -2.00", "Co -3.12 -1.32 -3.91", "Co 4.27 -5.61 -3.88", "Co -6.82 0.80 -3.92", "Co 3.04 -3.47 -3.91", "Co -1.89 -3.47 -3.92"]}, "run_times": ["the ground state of a slab in VASP, in PBEsol and then RPBE and then r²SCAN (69 atoms): 3,661 s on 16 vCPUs (AMD EPYC).", "a core hole of a slab in VASP, in PBEsol and then RPBE and then r²SCAN, 8 runs (69 atoms): 3,962 to 7,650 s each on 16 vCPUs (AMD EPYC, Intel Xeon)."]}